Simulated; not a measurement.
{"formula": "Cs2NaFeCl6", "space_group": "Fm-3m", "property": "the optical frequencies, with the atoms that move in each", "method": {"name": "lattice dynamics at Γ, starting from the crystal as relaxed in BLYP", "program": "our DFT code", "run_in": "BLYP", "as_run": ["Our DFT code calculated the vibrations at Γ by perturbation theory in BLYP, for the relaxed crystal, in its magnetic order and averaged over that order's domains."], "in_general": "The harmonic frequencies at the zone centre of the primitive cell are calculated in the ground state's own method and magnetic order, for a metal or an insulator. They leave out the longitudinal shift, anharmonicity and the rest of the zone, so they can't show that a crystal is stable. Against 15 or more crystals' measurements, r²SCAN's and HSE06's highest frequency was typically 2 or 3% off, more if soft. Our DFT code gives the force constants, or VASP the forces on displaced atoms, from which our own scripts take them. The scripts impose the crystal's symmetry and the acoustic sum rule, and find the modes."}, "notes": ["Our DFT code calculated the vibrations at Γ by perturbation theory in BLYP, for the relaxed crystal, in its magnetic order and averaged over that order's domains."], "values": {"lowest_optical_vibration_at_Γ_in_cm⁻¹": 40, "highest_vibration_at_Γ_without_the_longitudinal_shift_in_cm⁻¹": 250}, "structure": {"cell": {"a": 10.729}, "sites": [["Cs", "8c", 0.25, 0.25, 0.25], ["Na", "4a", 0, 0, 0], ["Fe", "4b", 0.5, 0.5, 0.5], ["Cl", "24e", 0.2704, 0, 0]], "relaxed_in": "BLYP", "starting_structure": "a measured one from the Crystallography Open Database"}, "notes_on_the_results": {"notes": ["Optical vibrations at Γ in cm⁻¹, each with the element that has the largest share of its kinetic energy: 40 (×3, 100% Cl), 44 (×3, 100% Cs), 53 (×3, 52% Cs), 92 (×3, 100% Cl), 95 (×3, 74% Na), 122 (×2, 100% Cl), 145 (×3, 100% Cl), 163 (×3, 46% Cl), 199 (×3, 62% Cl), 250 (100% Cl). In a polar crystal these are the transverse frequencies.", "Each element's frequency in cm⁻¹, if one of its atoms moved in every primitive cell, all in step, with the other atoms held, as a root mean square over sites and directions: Cs 42, Na 111, Fe 157 and Cl 130. The root mean square of all the frequencies at Γ, with the three acoustic ones as zero, is 119 cm⁻¹."]}, "run_times": {"this_calculation": ["Our DFT code, BLYP DFPT Γ-point phonons with their ground state, 2 runs (20 atoms, spin-polarised): 7.2 min (36 k-points) and 47 min (150 k-points) on 16 vCPUs."]}}